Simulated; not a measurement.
{"formula": "SrCaTi2O6", "space_group": "Pmc2_1", "property": "electric field gradients and quadrupole couplings", "method": {"name": "r²SCAN", "program": "dft", "known_error": "In our tests on 74 crystals, 83 quadrupole couplings of various elements lay typically 10% from the measured ones, and within 25% four times in five, though small ones can be far off."}, "notes": ["The gradients are for atoms at rest. Vzz is the tensor's principal value of largest size. A coupling is the size of eQVzz/h, for the isotope's tabulated quadrupole moment Q (Stone, IAEA, INDC(NDS)-0833, 2021). A site's number counts its element's sites in the structure's order.", "The remaining notes are on the crystal's structure and ground state.", "The gap in r²SCAN is typically 20 to 30% too narrow, by our tests."], "caution": "Some of these results are doubtful; see the notes after them.", "structure": {"cell": {"a": 7.712, "b": 5.474, "c": 5.499}, "sites": [["Sr", "2a", 0, 0.2512, 0], ["Ca", "2b", 0.5, 0.2449, 0.0496], ["Ti", "4c", 0.255, 0.2541, 0.5239], ["O", "2a", 0, 0.2049, 0.5101], ["O", "2b", 0.5, 0.3168, 0.4894], ["O", "4c", 0.2286, 0.4738, 0.2286], ["O", "4c", 0.287, 0.0289, 0.783]], "relaxed_in": "r²SCAN", "starting_structure": "a calculated one from the Alexandria database"}, "values": {"sites": {"Sr": {"Vzz_1e21_V_per_m2": -4.3, "asymmetry": 0.8, "isotope": "87Sr", "quadrupole_coupling_size_MHz": 31.7, "highest_NQR_line_MHz": 5.0}, "Ca": {"Vzz_1e21_V_per_m2": -1.3, "asymmetry": 0.28, "isotope": "43Ca", "quadrupole_coupling_size_MHz": 1.28, "highest_NQR_line_MHz": 0.273}, "Ti": {"Vzz_1e21_V_per_m2": 0.54, "asymmetry": 0.15, "Vzz_axis": "at 49° to its shortest bond (to O)", "isotope": "49Ti", "quadrupole_coupling_size_MHz": 3.24, "highest_NQR_line_MHz": 0.694}, "O1": {"Vzz_1e21_V_per_m2": 2.1, "asymmetry": 0.47, "isotope": "17O", "quadrupole_coupling_size_MHz": 1.3, "highest_NQR_line_MHz": 0.375}, "O2": {"Vzz_1e21_V_per_m2": 1.83, "asymmetry": 0.43, "isotope": "17O", "quadrupole_coupling_size_MHz": 1.13, "highest_NQR_line_MHz": 0.329}, "O3": {"Vzz_1e21_V_per_m2": -1.82, "asymmetry": 0.96, "isotope": "17O", "quadrupole_coupling_size_MHz": 1.12, "highest_NQR_line_MHz": 0.299}, "O4": {"Vzz_1e21_V_per_m2": 1.28, "asymmetry": 0.4, "isotope": "17O", "quadrupole_coupling_size_MHz": 0.79, "highest_NQR_line_MHz": 0.23}}}, "ground_state": {"method": "r²SCAN", "program": "dft", "energy_above_hull_meV_per_atom": 13, "magnetic_order": "none"}, "notes_on_the_results": {"notes": ["Where the asymmetry is near 1, Vzz's sign and axis say little."]}, "run_times": {"this_property": ["r²SCAN single point with electric field gradients (20 atoms, 200 k-points): 29 s on 4 vCPUs (AMD EPYC)."]}}